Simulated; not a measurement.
{"series": "recombinative desorption, as the site changes (reaction: CH₃* + H* → CH₄(g); crystal: GaP; face: (110); cover of the other sites: none)", "what_changes": "the site", "about": "These values are gathered from the members' own records, and the series may have further members that aren't given here. A pair of members is compared in the methods that have both. The methods disagree on it if two put it in opposite orders, each by more than any stated margin, and it's otherwise too close to tell if one is within that margin. Signs are counted likewise. A percentage is null where the mean size is within the margin. Agreement between methods doesn't show that they're right.", "quantities": [{"quantity": "the barrier from the lowest earlier minimum on the surface to the saddle, in eV", "methods_and_checks": ["Plane-wave PAW DFT on slabs in VASP 6.6.1, with no zero-point terms. A learned potential proposed the structures, r²SCAN+rVV10 converged them, and any other method is a single point on those. This sort of step missed our check against measurements. Against 6 measured barriers to the desorption of H₂ from Si, Ge and diamond, and of HCl and HBr from Ge, with zero-point terms added and the lowest of our mechanisms for each, r²SCAN+rVV10 was off by 0.33 eV on average (15% of their mean size), and too high in 4. On the same structures the error was 0.34 eV (15%) in HSE06-D3(BJ), 0.43 eV (19%) in rev-vdW-DF2, 0.49 eV (21%) in RPBE. Of 8 differences over 0.3 eV between those cases, r²SCAN+rVV10 had the right sign in 8, and was off by 0.63 eV (39%) on average. Most of the references rest on desorption peaks with an assumed prefactor, and are uncertain by about 15%. The largest misses, on diamond, are each for one mechanism. These checks, and any counts of repeated searches, are from calculations in our DFT code, another code. On our DFT code's structures for 81 cases, VASP's barriers and energies differed from that code's by a mean 0.016 eV in r²SCAN+rVV10 (1.4% of their mean size), by 0.009 eV or less in HSE06-D3(BJ) and RPBE (under 1%), and by 0.031 eV in rev-vdW-DF2 (3%). In the 38 quickest of 64 cases that were repeated whole, r²SCAN+rVV10's values differed by a median 0.013 eV (1%). But three of those searches ended with another path or site, and had values up to fourfold, or 1.5 eV, apart. RPBE has no dispersion term, so can put a state that dispersion binds, as it does a large adsorbed molecule, far too high. The methods' agreement is therefore also counted without it."], "members": [{"member": "at two bonded surface atoms (Ga–CH₃ and P–H)", "note": "Its own record lists a doubt.", "r²SCAN+rVV10": 1.8, "HSE06-D3(BJ)": 1.89, "rev-vdW-DF2": 1.73, "RPBE": 1.75}, {"member": "at two top atoms that face each other across a trough (Ga–CH₃ and P–H)", "r²SCAN+rVV10": 1.26, "HSE06-D3(BJ)": 1.33, "rev-vdW-DF2": 1.23, "RPBE": 1.34}], "agreement": {"margin": 0.03, "all methods but RPBE": {"on_each_member's_sign": {"agree": 2, "disagree": 0}, "on_each_pair's_order": {"agree": 1, "disagree": 0}}, "all methods": {"on_each_member's_sign": {"agree": 2, "disagree": 0}, "on_each_pair's_order": {"agree": 1, "disagree": 0}}, "HSE06-D3(BJ) against r²SCAN+rVV10": {"on_each_member's_sign": {"agree": 2, "disagree": 0}, "on_each_pair's_order": {"agree": 1, "disagree": 0}, "mean_difference": 0.08, "mean_absolute_difference_as_percent_of_the_mean_size": 5.2, "mean_absolute_difference_in_changes_between_members_as_percent_of_their_mean_size": 3.7}, "rev-vdW-DF2 against r²SCAN+rVV10": {"on_each_member's_sign": {"agree": 2, "disagree": 0}, "on_each_pair's_order": {"agree": 1, "disagree": 0}, "mean_difference": -0.05, "mean_absolute_difference_as_percent_of_the_mean_size": 3.3, "mean_absolute_difference_in_changes_between_members_as_percent_of_their_mean_size": 7.4}, "RPBE against r²SCAN+rVV10": {"on_each_member's_sign": {"agree": 2, "disagree": 0}, "on_each_pair's_order": {"agree": 1, "disagree": 0}, "mean_difference": 0.015, "mean_absolute_difference_as_percent_of_the_mean_size": 4.2, "mean_absolute_difference_in_changes_between_members_as_percent_of_their_mean_size": 24.1}}}, {"quantity": "the largest rise on the whole way from the reactants to the products, any desorption included, in eV", "methods_and_checks": ["Plane-wave PAW DFT on slabs in VASP 6.6.1, with no zero-point terms. A learned potential proposed the structures, r²SCAN+rVV10 converged them, and any other method is a single point on those. This sort of step missed our check against measurements. Against 6 measured barriers to the desorption of H₂ from Si, Ge and diamond, and of HCl and HBr from Ge, with zero-point terms added and the lowest of our mechanisms for each, r²SCAN+rVV10 was off by 0.33 eV on average (15% of their mean size), and too high in 4. On the same structures the error was 0.34 eV (15%) in HSE06-D3(BJ), 0.43 eV (19%) in rev-vdW-DF2, 0.49 eV (21%) in RPBE. Of 8 differences over 0.3 eV between those cases, r²SCAN+rVV10 had the right sign in 8, and was off by 0.63 eV (39%) on average. Most of the references rest on desorption peaks with an assumed prefactor, and are uncertain by about 15%. The largest misses, on diamond, are each for one mechanism. These checks, and any counts of repeated searches, are from calculations in our DFT code, another code. On our DFT code's structures for 81 cases, VASP's barriers and energies differed from that code's by a mean 0.016 eV in r²SCAN+rVV10 (1.4% of their mean size), by 0.009 eV or less in HSE06-D3(BJ) and RPBE (under 1%), and by 0.031 eV in rev-vdW-DF2 (3%). In the 38 quickest of 64 cases that were repeated whole, r²SCAN+rVV10's values differed by a median 0.013 eV (1%). But three of those searches ended with another path or site, and had values up to fourfold, or 1.5 eV, apart. RPBE has no dispersion term, so can put a state that dispersion binds, as it does a large adsorbed molecule, far too high. The methods' agreement is therefore also counted without it."], "members": [{"member": "at two bonded surface atoms (Ga–CH₃ and P–H)", "note": "Its own record lists a doubt.", "r²SCAN+rVV10": 1.8, "HSE06-D3(BJ)": 1.89, "rev-vdW-DF2": 1.73, "RPBE": 1.75}, {"member": "at two top atoms that face each other across a trough (Ga–CH₃ and P–H)", "r²SCAN+rVV10": 1.26, "HSE06-D3(BJ)": 1.33, "rev-vdW-DF2": 1.23, "RPBE": 1.34}], "agreement": {"margin": 0.03, "all methods but RPBE": {"on_each_member's_sign": {"agree": 2, "disagree": 0}, "on_each_pair's_order": {"agree": 1, "disagree": 0}}, "all methods": {"on_each_member's_sign": {"agree": 2, "disagree": 0}, "on_each_pair's_order": {"agree": 1, "disagree": 0}}, "HSE06-D3(BJ) against r²SCAN+rVV10": {"on_each_member's_sign": {"agree": 2, "disagree": 0}, "on_each_pair's_order": {"agree": 1, "disagree": 0}, "mean_difference": 0.08, "mean_absolute_difference_as_percent_of_the_mean_size": 5.2, "mean_absolute_difference_in_changes_between_members_as_percent_of_their_mean_size": 3.7}, "rev-vdW-DF2 against r²SCAN+rVV10": {"on_each_member's_sign": {"agree": 2, "disagree": 0}, "on_each_pair's_order": {"agree": 1, "disagree": 0}, "mean_difference": -0.05, "mean_absolute_difference_as_percent_of_the_mean_size": 3.3, "mean_absolute_difference_in_changes_between_members_as_percent_of_their_mean_size": 7.4}, "RPBE against r²SCAN+rVV10": {"on_each_member's_sign": {"agree": 2, "disagree": 0}, "on_each_pair's_order": {"agree": 1, "disagree": 0}, "mean_difference": 0.015, "mean_absolute_difference_as_percent_of_the_mean_size": 4.2, "mean_absolute_difference_in_changes_between_members_as_percent_of_their_mean_size": 24.1}}}, {"quantity": "the reaction energy, in eV", "methods_and_checks": ["Plane-wave PAW DFT on slabs in VASP 6.6.1, with no zero-point terms. A learned potential proposed the structures, r²SCAN+rVV10 converged them, and any other method is a single point on those. This sort of step missed our check against measurements. Against 6 measured barriers to the desorption of H₂ from Si, Ge and diamond, and of HCl and HBr from Ge, with zero-point terms added and the lowest of our mechanisms for each, r²SCAN+rVV10 was off by 0.33 eV on average (15% of their mean size), and too high in 4. On the same structures the error was 0.34 eV (15%) in HSE06-D3(BJ), 0.43 eV (19%) in rev-vdW-DF2, 0.49 eV (21%) in RPBE. Of 8 differences over 0.3 eV between those cases, r²SCAN+rVV10 had the right sign in 8, and was off by 0.63 eV (39%) on average. Most of the references rest on desorption peaks with an assumed prefactor, and are uncertain by about 15%. The largest misses, on diamond, are each for one mechanism. These checks, and any counts of repeated searches, are from calculations in our DFT code, another code. On our DFT code's structures for 81 cases, VASP's barriers and energies differed from that code's by a mean 0.016 eV in r²SCAN+rVV10 (1.4% of their mean size), by 0.009 eV or less in HSE06-D3(BJ) and RPBE (under 1%), and by 0.031 eV in rev-vdW-DF2 (3%). In the 38 quickest of 64 cases that were repeated whole, r²SCAN+rVV10's values differed by a median 0.013 eV (1%). But three of those searches ended with another path or site, and had values up to fourfold, or 1.5 eV, apart. RPBE has no dispersion term, so can put a state that dispersion binds, as it does a large adsorbed molecule, far too high. The methods' agreement is therefore also counted without it."], "members": [{"member": "at two bonded surface atoms (Ga–CH₃ and P–H)", "note": "Its own record lists a doubt.", "r²SCAN+rVV10": 0.17, "HSE06-D3(BJ)": 0.24, "rev-vdW-DF2": 0.08, "RPBE": -0.38}, {"member": "at two top atoms that face each other across a trough (Ga–CH₃ and P–H)", "r²SCAN+rVV10": -0.26, "HSE06-D3(BJ)": -0.22, "rev-vdW-DF2": -0.31, "RPBE": -0.78}], "agreement": {"margin": 0.03, "all methods but RPBE": {"on_each_member's_sign": {"agree": 2, "disagree": 0}, "on_each_pair's_order": {"agree": 1, "disagree": 0}}, "all methods": {"on_each_member's_sign": {"agree": 1, "disagree": 1}, "on_each_pair's_order": {"agree": 1, "disagree": 0}}, "HSE06-D3(BJ) against r²SCAN+rVV10": {"on_each_member's_sign": {"agree": 2, "disagree": 0}, "on_each_pair's_order": {"agree": 1, "disagree": 0}, "mean_difference": 0.055, "mean_absolute_difference_as_percent_of_the_mean_size": 25.6, "mean_absolute_difference_in_changes_between_members_as_percent_of_their_mean_size": 7.0}, "rev-vdW-DF2 against r²SCAN+rVV10": {"on_each_member's_sign": {"agree": 2, "disagree": 0}, "on_each_pair's_order": {"agree": 1, "disagree": 0}, "mean_difference": -0.07, "mean_absolute_difference_as_percent_of_the_mean_size": 32.6, "mean_absolute_difference_in_changes_between_members_as_percent_of_their_mean_size": 9.3}, "RPBE against r²SCAN+rVV10": {"on_each_member's_sign": {"agree": 1, "disagree": 1}, "on_each_pair's_order": {"agree": 1, "disagree": 0}, "mean_difference": -0.535, "mean_absolute_difference_as_percent_of_the_mean_size": 248.8, "mean_absolute_difference_in_changes_between_members_as_percent_of_their_mean_size": 7.0}}}]}